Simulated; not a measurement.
{"formula": "Ca5N2S2", "space_group": "C2/m", "property": "electronic permittivity and Born charges", "method": {"name": "HSE06 perturbation theory, with the ions held, on the structure from r²SCAN", "program": "dft", "known_error": "In our tests of HSE06 on 19 crystals without moments, the electronic permittivity was typically 2% from the measured one, and at worst 35% too low."}, "notes": ["The indices and the reflectance, at normal incidence, hold well below the gap and above the vibrations, and the polarisability is by Clausius and Mossotti's relation. A single permittivity is a mean over directions, and the single index and the reflectance follow from the mean electronic permittivity. The principal indices are listed lowest first, and the birefringence is their spread.", "Tensors have x along a and y in the plane of a and b, and a Born tensor is that of the atom at its site's listed position, with a row for each direction of the field. An element's sites are numbered in the structure's order.", "The structure's stability wasn't tested in HSE06.", "The remaining notes are on the crystal's structure and ground state.", "The gap in r²SCAN is typically 20 to 30% too narrow, by our tests."], "caution": "Some of these results are doubtful; see the notes after them.", "values": {"electronic_permittivity": 4.74, "refractive_index": 2.18, "principal_refractive_indices": [2.17, 2.172, 2.191], "birefringence": 0.02, "reflectance_below_the_gap": 0.137, "electronic_polarisability_Å3_per_formula_unit": 24.6, "electronic_permittivity_tensor": [[4.74, 0, -0.03], [0, 4.71, 0], [-0.03, 0, 4.78]], "born_charges_e": [{"site": "Ca1", "mean": 2.32, "tensor": [[1.87, 0, -0.42], [0, 2.69, 0], [-0.39, 0, 2.41]]}, {"site": "Ca2", "mean": 2.07, "tensor": [[2.4, 0, -0.01], [0, 1.66, 0], [-0.05, 0, 2.14]]}, {"site": "Ca3", "mean": 2.08, "tensor": [[1.94, 0, 0.32], [0, 2.28, 0], [0.29, 0, 2.02]]}, {"site": "N", "mean": -3.06, "tensor": [[-2.98, 0, -0.08], [0, -3.01, 0], [-0.06, 0, -3.19]]}, {"site": "S", "mean": -2.25, "tensor": [[-2.29, 0, -0.02], [0, -2.29, 0], [0.02, 0, -2.18]]}]}, "structure": {"cell": {"a": 13.064, "b": 4.607, "c": 7.53, "beta": 124.93}, "sites": [["Ca", "2a", 0, 0, 0], ["Ca", "4i", 0.1191, 0, 0.7338], ["Ca", "4i", 0.3518, 0, 0.6208], ["N", "4i", 0.1126, 0, 0.4173], ["S", "4i", 0.3768, 0, 0.0327]], "relaxed_in": "r²SCAN", "starting_structure": "a calculated one from the Alexandria database"}, "ground_state": {"method": "r²SCAN", "program": "dft", "energy_above_hull_meV_per_atom": 63, "magnetic_order": "none"}, "notes_on_the_results": {"notes": ["Those differ slightly, which adds to the error of any difference between the runs, and can by itself fail a check.", "The field's k-mesh was a little too coarse. So HSE06's response is corrected by two thirds of the change that r²SCAN shows from that mesh to a converged one, since HSE06's electronic permittivity changed by about that share in our tests. Uncorrected, the mean electronic permittivity is 4.66."]}, "run_times": {"this_property": ["HSE06 single point (9 atoms, 24 k-points): 8 s on 16 vCPUs (AMD EPYC).", "HSE06 DFPT permittivity and Born charges with their ground state (9 atoms, 24 k-points): 15 min on 16 vCPUs (Intel Xeon).", "r²SCAN DFPT permittivity and Born charges with their ground state (9 atoms, 24 k-points): 96 s on 4 vCPUs (Intel Xeon).", "r²SCAN DFPT permittivity and Born charges with their ground state (9 atoms, 72 k-points, further k-points of its own for the field's response): 19 s on 16 vCPUs (AMD EPYC).", "Together these used 4.1 vCPU-hours."]}}